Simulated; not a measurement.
{"formula": "Au5Ga2Ge2", "space_group": "C2/m", "property": "optical response and colour of a metal", "method": {"name": "r²SCAN", "program": "dft", "known_error": "In our tests on 21 metals, its reflectance near 633 nm missed the measured one by 4 percentage points in the median, but by 19 to 28 in copper, TiN and AuAl₂, and in an earlier test by 38 in VN."}, "notes": ["The spectrum is that of independent particles, without local fields or spin–orbit coupling. The free electrons' damping isn't calculated, but taken as 0.1 eV. The transitions between bands are smeared by 0.1 eV, and their lifetimes, which would smooth peaks and dips, are left out.", "A reflectance is a flat surface's at normal incidence, and the colour is that of its mirror reflection in daylight. They and ε are means over polarisations. The film is free-standing and has that mean ε, and the sunlight is AM1.5G. The sphere is far smaller than the wavelength, and a value for a range is a mean over photon energy.", "r²SCAN puts the filled d bands of Au too high, so any transitions from them begin too low, in a true metal by some tenths of an eV.", "The lowest plasmon is taken as the first energy at which ε₁ rises through zero with an ε₂ under 2, or under 5 if that zero is sharp. The strongest peak of energy loss can lie far higher. Over 8 eV ε₁ often grazes zero, so the plasmon can be many eV wide, and another zero could have counted. Its energy hasn't been tested against measurement."], "structure": {"cell": {"a": 12.935, "b": 3.815, "c": 8.598, "beta": 123.36}, "sites": [["Au", "2a", 0, 0, 0], ["Au", "4i", 0.1017, 0, 0.7822], ["Au", "4i", 0.3905, 0, 0.691], ["Ga", "4i", 0.3383, 0, 0.9619], ["Ge", "4i", 0.1477, 0, 0.5311]], "relaxed_in": "r²SCAN", "starting_structure": "a calculated one from the Alexandria database"}, "values": {"unscreened_plasma_energy_of_free_electrons_eV": 5.57, "least_unscreened_plasma_energy_over_polarisations_eV": 4.93, "polarisation_of_plasmon_and_onset": "in the direction in which the crystal conducts best", "lowest_plasmon_eV": 11.73, "interband_onset_eV": null, "reflectance_percent": {"450 nm": 68, "550 nm": 73, "633 nm": 74, "650 nm": 74}, "permittivity_at_633_nm": {"ε1": -19, "ε2": 22}, "interband_ε2": {"0.5 eV": 93, "0.75 eV": 70, "1 eV": 58, "1.25 eV": 46, "1.5 eV": 35, "2 eV": 20, "3 eV": 9.5, "5 eV": 5.0}, "plasmonic_quality_−ε1/ε2_at_633_nm": 0.87, "colour_CIELAB": {"L*": 88, "a*": -1, "b*": 4, "C*": 4}, "sunlight_absorbed_by_an_opaque_piece_percent": 26, "daylight_through_a_10_nm_film_percent": 21, "width_of_hyperbolic_range_eV": 0.0, "absorption_of_a_small_sphere_in_water_um2_per_um3": {"400 to 700 nm": 14, "700 to 1350 nm": 2.9}, "mean_interband_ε2_from_800_to_2500_nm": 58}, "ground_state": {"method": "r²SCAN", "program": "dft", "energy_above_hull_meV_per_atom": 85, "magnetic_order": "none"}, "notes_on_the_results": {"notes": ["The free electrons' plasma energy is 5.57 eV (6.1 at 52° from a, 5.6 along b and 4.9 at 19° from c). The plasmon is given for light polarised in the direction in which the crystal conducts best. With the transitions between bands, the lowest plasmon lies at 11.73 eV, where that polarisation's ε₁ rises through zero and ε₂, with the free electrons' part, is 1.6.", "For light polarised in the direction in which the crystal conducts best, the ε₂ of the transitions between bands is already over 1 at 0.3 eV, the lowest energy that is looked at, so no onset is given. A clear window, in which it stays under 1 just above the plasmon, is looked for only where the plasmon lies under 5 eV.", "At 633 nm, by axis, ε is −26 + 19i at 45° from a, −17 + 25i at 11° from c and −14 + 21i along b. Depending on the polarisation, the reflectance runs from 69 to 81%, a contrast of 12 points.", "The absorption of a small sphere of it in water has no strong, clear peak between 0.5 and 5 eV, but rises to 97 μm² per μm³ by 5 eV. The sphere's plasmon needs ε₁ near −3.5 and a small ε₂."]}, "run_times": {"this_property": ["r²SCAN single point with independent-particle optics (9 atoms, 375 k-points, 129 bands, k·p interpolation between the k-points): 3.0 min on 4 vCPUs (Intel Xeon)."]}}